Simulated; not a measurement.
{"formula": "ScHf3Co4", "space_group": "Pmmm", "property": "Bader charges", "method": {"name": "r²SCAN, with Bader's analysis of the density", "program": "our DFT code", "known_error": "In our tests on over 100 crystals, our DFT code's and VASP's mean charges of an element differed by 0.01 e in the median, and by about 0.3 e at most, in perchlorates, where our DFT code's match a calculation with all the electrons."}, "notes": ["Sites are numbered by element in the order of the structure's list, and are given only where an element's atoms differ by 0.05 e or more.", "A Bader charge is not an oxidation state: in a salt it's usually smaller, and in an alloy it also counts how the atoms share the space.", "Our own script averages the atoms' charges, and gives any maximum of the density on a bond between two like atoms of a non-metal or metalloid to those atoms.", "Electrons between the atoms, as in an electride, count as an atom's unless the density has a maximum there.", "The values leave out spin–orbit coupling.", "The remaining notes are on the crystal's structure and ground state.", "r²SCAN can give a metal moments that are too large, or that the real one lacks, and can choose the wrong order."], "structure": {"cell": {"a": 3.158, "b": 4.473, "c": 8.955}, "sites": [["Sc", "1a", 0, 0, 0], ["Hf", "1c", 0, 0, 0.5], ["Hf", "2r", 0, 0.5, 0.2468], ["Co", "1f", 0.5, 0.5, 0], ["Co", "1h", 0.5, 0.5, 0.5], ["Co", "2s", 0.5, 0, 0.2562]], "relaxed_in": "r²SCAN", "starting_structure": "a calculated one from the Alexandria database"}, "values": {"mean_charges_e": {"Sc": 1.48, "Hf": 1.37, "Co": -1.39}, "charges_of_unlike_sites_e": {"Co1": -1.46, "Co2": -1.32, "Co3": -1.4}, "mean_basin_volumes_Å3": {"Sc": 10.6, "Hf": 14.1, "Co": 18.4}}, "ground_state": {"method": "r²SCAN", "program": "our DFT code", "energy_above_hull_meV_per_atom": 0, "magnetic_order": "ferromagnetic"}, "run_times": {"this_property": ["Our DFT code, r²SCAN single point with Bader charges (8 atoms, 704 k-points, spin-polarised): 44 s on 16 vCPUs (AMD EPYC)."]}}